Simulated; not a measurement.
{"formula": "NaDyNiWO6", "space_group": "P2_1", "property": "phonon spectrum", "method": {"name": "harmonic phonons by finite displacements in r²SCAN+U", "program": "Our DFT code for the forces and phonopy 4.13 for the interpolation, with our own scripts for the force constants and sums", "known_error": "In our tests of r²SCAN on magnetic insulators, mostly with a U, the highest optical frequency at Γ, without any longitudinal shift, was typically 1% from the measured one and at worst 35% (17 crystals), and the entropy, which lacks the spins' part, up to 22% too low (4)."}, "notes": ["The force constants are from frozen waves at 8 distinct wavevectors, on a superlattice that is at least 10 Å across.", "The LO–TO splitting is from Born charges and ε∞ found by perturbation theory in our DFT code with PBEsol+U, on the crystal as relaxed in PBEsol+U, with a U of 6.2 eV on Ni and 6.2 eV on W, so the longitudinal modes and the highest frequency are less sure than the rest.", "The optical frequencies at Γ are without the shift of the longitudinal modes.", "The sums over the modes are given whether or not the crystal survives to each temperature, and leave out anharmonicity, thermal expansion and the spins' part.", "The sums also lack the part of the 4f electrons that are held in the core.", "An instability between the calculated wavevectors could be missed, as could a weak one to a uniform strain.", "The Debye temperature is that of a Debye spectrum with the same mean frequency, and can lie far from the usual one, which rests on the sound waves.", "The dispersion's lines are in the reciprocal axes of the conventional cell, and run from Γ up to the wave that doubles the primitive cell. A point with * is interpolated, which is least sure for the lowest branches, and can make a real mode imaginary. At ζ = 0 the longitudinal modes have their shift for that direction.", "Wavevectors q are in the reciprocal axes of the conventional cell.", "Our tests of these vibrations against measurement had no crystal with a partly filled 4f shell in the core.", "The values leave out spin–orbit coupling.", "The remaining notes are on the crystal's structure and ground state.", "Dy is calculated as trivalent, with its 4f electrons held in the core, so their moment and levels are left out. Its PAW file is pslibrary's, regenerated with an added f projector that was set by agreement with VASP.", "In our tests on oxides of divalent Mn or Ni, the gap in r²SCAN with a U was mostly too narrow, by up to 1.8 eV.", "With spin–orbit coupling a gap in r²SCAN+U is usually too narrow, so it needn't be nearer the real one than the gap without.", "The ground state's values with spin–orbit coupling are our DFT code's without it, plus the changes that VASP finds in r²SCAN+U, since our DFT code can't add it with our PAW files that hold 4f electrons in the core.", "r²SCAN+U can choose the wrong magnetic order, or give one to a crystal that really has none."], "caution": "The crystal's structure or ground state is in some doubt; see the notes after the results.", "values": {"has_imaginary_modes": false, "highest_frequency_cm-1": 888, "optical_frequencies_at_gamma_cm-1": [88, 98, 114, 129, 130, 138, 141, 149, 154, 162, 172, 174, 176, 198, 206, 214, 215, 230, 241, 242, 247, 247, 254, 259, 261, 280, 285, 304, 304, 322, 323, 337, 342, 347, 359, 377, 394, 411, 418, 434, 457, 472, 494, 499, 518, 518, 548, 559, 570, 603, 604, 672, 679, 746, 794, 849, 860], "highest_longitudinal_frequency_at_gamma_cm-1": 888, "frequencies_at_zone_boundary_cm-1": {"q = (0, 0, 1/2)": [48, 49, 79, 90, 93, 118, 122, 126, 131, 137, 145, 152, 168, 173, 179, 192, 197, 199, 210, 219, 226, 241, 241, 244, 250, 250, 258, 271, 283, 288, 304, 306, 324, 332, 338, 339, 352, 370, 378, 396, 422, 426, 459, 471, 472, 494, 499, 518, 522, 547, 559, 598, 601, 649, 675, 677, 743, 818, 862, 888], "q = (1/2, 1/2, 0)": [74, 74, 91, 91, 106, 106, 127, 127, 135, 135, 147, 147, 158, 158, 170, 170, 181, 181, 204, 204, 228, 228, 243, 243, 258, 258, 261, 261, 301, 301, 310, 310, 341, 341, 357, 357, 374, 374, 399, 399, 423, 423, 437, 437, 476, 476, 524, 524, 541, 541, 586, 586, 605, 605, 722, 722, 775, 775, 852, 852], "q = (1/2, 0, 1/2)": [75, 79, 88, 95, 99, 100, 119, 126, 133, 139, 144, 156, 175, 178, 185, 192, 192, 198, 203, 214, 217, 228, 232, 236, 236, 245, 262, 270, 287, 296, 301, 314, 315, 332, 352, 359, 366, 376, 381, 387, 433, 439, 441, 444, 468, 484, 512, 517, 526, 538, 557, 578, 638, 673, 676, 717, 728, 822, 852, 873], "q = (1/2, 0, 0)": [80, 84, 85, 88, 99, 101, 122, 129, 132, 144, 146, 155, 166, 174, 177, 185, 193, 195, 198, 216, 225, 228, 230, 241, 243, 254, 259, 267, 291, 296, 313, 317, 320, 332, 346, 351, 351, 377, 378, 413, 424, 434, 445, 448, 468, 486, 511, 517, 526, 540, 557, 577, 651, 671, 687, 699, 734, 821, 849, 866], "q = (0, 1/2, 0)": [80, 80, 87, 87, 102, 102, 125, 125, 138, 138, 151, 151, 167, 167, 176, 176, 190, 190, 216, 216, 230, 230, 240, 240, 259, 259, 267, 267, 292, 292, 303, 303, 336, 336, 351, 351, 355, 355, 394, 394, 424, 424, 457, 457, 485, 485, 521, 521, 541, 541, 578, 578, 602, 602, 721, 721, 790, 790, 854, 854], "q = (0, 1/2, 1/2)": [81, 81, 84, 84, 98, 98, 119, 119, 129, 129, 160, 160, 177, 177, 188, 188, 197, 197, 210, 210, 230, 230, 236, 236, 257, 257, 267, 267, 285, 285, 304, 304, 325, 325, 348, 348, 365, 365, 392, 392, 422, 422, 460, 460, 483, 483, 522, 522, 538, 538, 578, 578, 600, 600, 712, 712, 791, 791, 862, 862], "q = (1/2, 1/2, 1/2)": [84, 84, 95, 95, 103, 103, 115, 115, 131, 131, 144, 144, 158, 158, 178, 178, 199, 199, 210, 210, 226, 226, 239, 239, 249, 249, 264, 264, 296, 296, 327, 327, 337, 337, 354, 354, 371, 371, 400, 400, 418, 418, 444, 444, 472, 472, 521, 521, 540, 540, 587, 587, 608, 608, 717, 717, 779, 779, 856, 856]}, "dispersion_cm-1": {"(ζ, 0, 0)": {"ζ = 0": [0, 0, 0, 88, 99, 114, 129, 133, 139, 141, 149, 154, 162, 172, 174, 179, 198, 206, 215, 215, 236, 241, 243, 247, 248, 254, 259, 262, 280, 293, 304, 316, 322, 328, 337, 347, 355, 359, 394, 409, 418, 429, 457, 466, 472, 499, 511, 518, 532, 548, 561, 571, 603, 658, 672, 707, 746, 822, 851, 860], "ζ = 1/4*": [46, 48, 78, 95, 99, 112, 121, 129, 133, 145, 150, 155, 160, 163, 173, 181, 198, 204, 212, 217, 222, 234, 239, 245, 247, 255, 257, 268, 286, 300, 303, 318, 321, 332, 339, 348, 352, 369, 391, 412, 420, 426, 447, 458, 476, 491, 508, 519, 526, 550, 558, 570, 630, 666, 676, 704, 741, 821, 849, 864], "ζ = 1/2": [80, 84, 85, 88, 99, 101, 122, 129, 132, 144, 146, 155, 166, 174, 177, 185, 193, 195, 198, 216, 225, 228, 230, 241, 243, 254, 259, 267, 291, 296, 313, 317, 320, 332, 346, 351, 351, 377, 378, 413, 424, 434, 445, 448, 468, 486, 511, 517, 526, 540, 557, 577, 651, 671, 687, 699, 734, 821, 849, 866]}, "(0, ζ, 0)": {"ζ = 0": [0, 0, 0, 88, 98, 115, 129, 130, 138, 144, 149, 159, 162, 173, 174, 176, 198, 206, 214, 217, 230, 242, 243, 247, 248, 259, 261, 262, 281, 285, 304, 313, 323, 323, 342, 347, 359, 377, 392, 399, 411, 434, 447, 463, 494, 499, 505, 518, 519, 559, 566, 570, 604, 614, 679, 746, 772, 794, 849, 861], "ζ = 1/4*": [46, 48, 77, 92, 100, 109, 122, 130, 138, 142, 147, 158, 161, 167, 172, 185, 186, 201, 214, 220, 224, 239, 240, 247, 257, 258, 263, 264, 286, 291, 303, 307, 329, 336, 345, 347, 357, 372, 387, 400, 412, 438, 442, 465, 489, 491, 512, 520, 529, 552, 570, 576, 601, 611, 693, 739, 779, 794, 850, 859], "ζ = 1/2": [80, 80, 87, 87, 102, 102, 125, 125, 138, 138, 151, 151, 167, 167, 176, 176, 190, 190, 216, 216, 230, 230, 240, 240, 259, 259, 267, 267, 292, 292, 303, 303, 336, 336, 351, 351, 355, 355, 394, 394, 424, 424, 457, 457, 485, 485, 521, 521, 541, 541, 578, 578, 602, 602, 721, 721, 790, 790, 854, 854]}, "(0, 0, ζ)": {"ζ = 0": [0, 0, 0, 88, 99, 114, 129, 131, 140, 141, 149, 154, 165, 172, 175, 182, 198, 207, 215, 215, 231, 241, 247, 247, 247, 254, 259, 269, 280, 285, 304, 304, 322, 332, 337, 347, 347, 374, 394, 408, 412, 418, 457, 469, 472, 497, 499, 518, 518, 548, 559, 596, 603, 644, 672, 680, 746, 812, 860, 888], "ζ = 1/4*": [31, 32, 58, 85, 96, 116, 126, 127, 135, 144, 148, 153, 169, 172, 174, 187, 197, 203, 212, 217, 231, 238, 244, 248, 249, 252, 257, 271, 280, 288, 304, 306, 324, 330, 338, 344, 349, 372, 385, 401, 418, 423, 458, 470, 473, 496, 500, 518, 520, 548, 559, 597, 602, 647, 673, 679, 744, 815, 861, 888], "ζ = 1/2": [48, 49, 79, 90, 93, 118, 122, 126, 131, 137, 145, 152, 168, 173, 179, 192, 197, 199, 210, 219, 226, 241, 241, 244, 250, 250, 258, 271, 283, 288, 304, 306, 324, 332, 338, 339, 352, 370, 378, 396, 422, 426, 459, 471, 472, 494, 499, 518, 522, 547, 559, 598, 601, 649, 675, 677, 743, 818, 862, 888]}}, "density_of_states": {"bin_width_cm-1": 50, "percent_of_modes": [0, 7, 11, 12, 12, 9, 9, 7, 6, 5, 6, 4, 3, 2, 3, 1, 1, 3]}, "mean_frequency_cm-1": 347, "mean_frequency_by_element_cm-1": {"Na": 195, "Dy": 137, "Ni": 221, "W": 200, "O": 452}, "debye_temperature_of_the_mean_frequency_K": 665, "widest_gap_cm-1": 14, "branch_groups": [{"branches": 28, "range_cm-1": [0, 273], "kinetic_energy_percent": {"O": 23, "Dy": 21, "Na": 19, "Ni": 19, "W": 17}}, {"branches": 30, "range_cm-1": [280, 834], "kinetic_energy_percent": {"O": 92}}, {"branches": 2, "range_cm-1": [848, 888], "kinetic_energy_percent": {"O": 98}}], "zero_point_energy_meV_per_atom": 64.5, "vibrational_free_energy_meV_per_atom": {"50 K": 64, "100 K": 63, "200 K": 53, "298 K": 36, "600 K": -53, "1000 K": -227}, "vibrational_entropy_J_per_K_mol_atoms": {"50 K": 1.3, "100 K": 5.0, "200 K": 13.3, "298 K": 20.3, "600 K": 35.4, "1000 K": 47.5}, "isochoric_heat_capacity_J_per_K_mol_atoms": {"50 K": 3.0, "100 K": 8.4, "200 K": 15.6, "298 K": 19.4, "600 K": 23.2, "1000 K": 24.3}, "isochoric_specific_heat_at_298_K_J_per_g_K": 0.369, "mean_on_site_force_constant_N_per_m": {"Na": 58, "Dy": 230, "Ni": 185, "W": 704, "O": 228}, "rms_displacement_along_one_axis_at_298_K_Å": {"Na": 0.111, "Dy": 0.066, "Ni": 0.065, "W": 0.056, "O": 0.079}, "rms_displacement_along_one_axis_at_0_K_Å": {"Na": 0.065, "Dy": 0.03, "Ni": 0.038, "W": 0.026, "O": 0.055}, "rms_displacement_by_axis_at_298_K_Å": {"Na": {"a": 0.106, "b": 0.112, "c": 0.113}, "Dy": {"a": 0.067, "b": 0.064, "c": 0.067}, "Ni": {"a": 0.066, "b": 0.065, "c": 0.064}, "W": {"a": 0.057, "b": 0.056, "c": 0.056}, "O": {"a": 0.079, "b": 0.079, "c": 0.079}}}, "structure": {"cell": {"a": 5.314, "b": 5.496, "c": 7.741, "beta": 90.12}, "sites": [["Na", "2a", 0.2459, 0, 0.0015], ["Dy", "2a", 0.2653, 0.1027, 0.5007], ["Ni", "2a", 0.25, 0.5434, 0.7502], ["W", "2a", 0.2395, 0.5385, 0.2342], ["O", "2a", 0.0544, 0.2189, 0.7792], ["O", "2a", 0.0746, 0.2384, 0.2166], ["O", "2a", 0.1454, 0.5049, 0.4953], ["O", "2a", 0.3293, 0.568, 0.0092], ["O", "2a", 0.4401, 0.8175, 0.3139], ["O", "2a", 0.466, 0.8428, 0.687]], "relaxed_in": "r²SCAN+U (U = 2.4 eV on Ni and 3 eV on W)", "starting_structure": "a calculated one from the Open Quantum Materials Database"}, "ground_state": {"method": "r²SCAN+U", "program": "our DFT code", "energy_above_hull_meV_per_atom": 2, "magnetic_order_without_4f_moments": "antiferromagnetic"}, "notes_on_the_results": {"notes": ["The zone's boundary is listed only where a wave doubles the cell. The softest mode there has 42% of its kinetic energy on Dy, 34% on W and 15% on O, and moves the atoms mostly along a. Dy moves furthest.", "The forces are those of its calculated antiferromagnetic order at 0 K.", "The remaining notes are on the crystal's structure and ground state.", "The ground state's band edges weren't searched for again with spin–orbit coupling, so its gap with that may be too wide."]}, "run_times": {"this_property": ["Our DFT code, r²SCAN+U single point, 271 runs (spin-polarised): from 44 s (40 atoms, 32 k-points) to 6.9 min (80 atoms, 16 k-points) on 16 vCPUs (Intel Xeon), summing to 11 h.", "Our DFT code, PBEsol+U single point, 2 runs (40 atoms, spin-polarised): 48 s (24 k-points) and 3.4 min (96 k-points) on 16 vCPUs.", "Our DFT code, PBEsol+U relaxation (40 atoms, 24 k-points, spin-polarised, 8 steps): 4.7 min on 16 vCPUs (AMD EPYC).", "Our DFT code, PBEsol+U single point with band energies, 3 runs (40 atoms, 96 k-points, spin-polarised): from 2.6 min (bands at 9 k-points) to 5.5 min (bands at 74 k-points) on 16 vCPUs, summing to 12 min.", "Our DFT code, PBEsol+U DFPT permittivity and Born charges with their ground state (40 atoms, 24 k-points, 96-point k-mesh for the field's response in a reduced basis, spin-polarised): 22 min on 16 vCPUs (Intel Xeon).", "phonopy, phonon spectrum and thermal properties from given force constants (20 atoms): 6 s on 4 vCPUs (AMD EPYC).", "phonopy, phonon density of states from given force constants (20 atoms): 3 s on 4 vCPUs (AMD EPYC).", "phonopy, phonon dispersion from given force constants (20 atoms): 1 s on 4 vCPUs (AMD EPYC).", "Together these used 186 vCPU-hours."]}}